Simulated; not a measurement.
{"formula": "Rb3V2Br9", "space_group": "P6_3/mmc", "property": "magnetic ordering temperature, exchange couplings and magnons", "method": {"name": "r²SCAN+U+rVV10 (U = 1 eV on V) fit to collinear orders' energies, with a classical Monte Carlo", "program": "The DFT code and UppASD 6.0.2", "known_error": "On oxides and fluorides with a U it was mostly too low, and came within a quarter of the measured ordering temperature for 7 of 9 in our first test but only 1 of 11 in a second, where it gave 0.1 to 2 times the measured one, and it was far too high for a ferromagnetic iodide."}, "notes": ["These values belong to the calculated collinear order, which may well not be the real one, and another order would have others.", "The couplings are from the energies of collinear orders, with the relaxed crystal held. 8 runs were made, in cells of up to 56 atoms. The k-meshes have 12 to 32 points.", "The model leaves out anisotropy, which can hold a collinear order against a small gain.", "The Curie–Weiss temperature is much rougher than an ordering temperature, and can have the wrong sign where couplings compete.", "A coupling's neighbours are the number of such pairs that an atom of its first site has, on average.", "With the same couplings, quantum spins S would have mean-field and Curie–Weiss temperatures (S + 1)/S times as large as these classical ones.", "With a U the couplings and magnons may still be too strong. Classical spins order too low, which can hide that in the temperature.", "The remaining notes are on the crystal's structure and ground state.", "In our tests on five chlorides and bromides, the gap in r²SCAN with a U was up to 1.5 eV too narrow.", "r²SCAN+U+rVV10 can choose the wrong magnetic order, or give one to a crystal that really has none."], "caution": "Some of these results are doubtful; see the notes after them.", "structure": {"cell": {"a": 7.358, "c": 18.409}, "sites": [["Rb", "2b", 0, 0, 0.25], ["Rb", "4f", "1/3", "2/3", 0.0733], ["V", "4f", "1/3", "2/3", 0.6572], ["Br", "6h", 0.5072, 0.0144, 0.25], ["Br", "12k", 0.1688, 0.3376, 0.5874]], "relaxed_in": "r²SCAN+U+rVV10 (U = 1 eV on V)", "starting_structure": "a calculated one from the Materials Project"}, "values": {"curie_temperature_K": null, "mean_field_temperature_K": null, "curie_weiss_temperature_K": 3.7, "model_keeps_the_order": false, "magnon_bandwidth_meV": null, "mean_spins_with_what_they_induce_μB": {"V": 2.0}, "chief_couplings": [{"pair": "V–V", "distance_Å": 3.42, "neighbours": 1, "J_meV": 1.07}, {"pair": "V–V", "distance_Å": 7.18, "neighbours": 3, "J_meV": 0.21}, {"pair": "V–V", "distance_Å": 7.36, "neighbours": 6, "J_meV": -0.12}]}, "ground_state": {"method": "r²SCAN+U+rVV10", "program": "dft", "energy_above_hull_meV_per_atom": 0, "magnetic_order": "ferromagnetic", "kind_of_order_is_decided_in_this_method": false}, "notes_on_the_results": {"notes": ["They are fitted to E = −Σ J e·e over pairs of unit vectors, so a positive J favours parallel spins. There are 3 couplings, out to 7.4 Å, which take in those of longer bonds. The fit misses the energies by 0.04 meV per spin, where those energies span 1.7 meV per spin. So large a misfit could hide weak couplings that matter, so the results are rough.", "All of one atom's couplings add up to: V +0.95 meV.", "Cooled in UppASD, the model ends in a spiral or canted state, 0.29 meV per spin below this order. That gain is 37.8% of the cooled state's energy. In that state the V–V pairs at 7.18 Å that are parallel in this order have a mean cosine of +0.28, and the V–V pairs at 7.36 Å that are parallel in this order have a mean cosine of −0.38.", "In a classical Monte Carlo (UppASD) the cooled state orders at 1.0 K, against 5.9 K in mean field. Since that state isn't the collinear order that was calculated, neither of its temperatures is given as a value. Many other orders have almost the same energy, and the order in which the simulated sample began may only be frozen in, so the Monte Carlo's figure is an upper bound.", "The remaining notes are on the crystal's structure and ground state.", "The magnetic order is undecided, since the lowest states are too close to rank with confidence.", "The gap depends on the order: in r²SCAN+U+rVV10 and on the same k-points, another state, with opposed spins and no net moment, has a gap that is 0.22 eV wider."]}, "run_times": {"this_property": ["r²SCAN+U+rVV10 single point, 8 runs (spin-polarised): from 16 s (28 atoms, 32 k-points) to 49 s (56 atoms, 12 k-points) on 16 vCPUs (AMD EPYC), summing to 4.0 min.", "UppASD, classical Heisenberg Monte Carlo temperature scan with the model's ground state (4 spins and 20 couplings per cell, supercells of some thousands of spins): 38 s on 16 vCPUs (Intel Xeon).", "Together these used 74 vCPU-minutes."]}}